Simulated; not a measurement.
{"formula": "Rh", "space_group": "Fm-3m", "property": "dilute substitutional solute", "of": {"solute": "Te"}, "method": {"name": "r²SCAN supercell, relaxed in a fixed cell and corrected for its strain", "program": "dft", "known_error": "In pure non-magnetic metals, plain r²SCAN missed 22 measured heats of solution by 0.13 eV on average and up to 0.5, 32 changes of volume by 0.6 Å³ and up to 3.8, with transition metals' the worst, and 18 bindings with a vacancy by 0.07 eV and up to 0.2, and all three heats at saturation were 0.3 to 0.7 eV too high."}, "notes": ["One atom of Te took the place of one of Rh in a supercell of 48 atoms that repeats every 9.3 Å, and the atoms were relaxed in the fixed cell.", "No site between the atoms was calculated. Each relaxation kept its starting symmetry, so a lower form with less would have been missed. Zero-point motion and the entropy of vibrations are left out."], "structure": {"cell": {"a": 3.8}, "sites": [["Rh", "4a", 0, 0, 0]], "relaxed_in": "r²SCAN", "starting_structure": "a measured one from the Crystallography Open Database"}, "values": {"replaces": "Rh", "heat_of_solution_from_its_element_eV": 0.31, "heat_of_solution_at_saturation_eV": 1.1, "change_of_volume_Å3_per_solute_atom": 6.1, "strongest_binding_with_a_neighbouring_vacancy_eV": 0.47}, "ground_state": {"method": "r²SCAN", "program": "dft", "energy_above_hull_meV_per_atom": 0, "magnetic_order": "none"}, "notes_on_the_results": {"notes": ["Its heat of solution is 0.31 eV, counted from trigonal Te (space group P3_121). At saturation the heat is 1.10 eV, with a chemical potential, counted from the element at 0 K, of −0.79 eV for Te, in equilibrium with solid RhTe (structure by analogy). That heat depends on how stable solid RhTe really is, for which only a predicted structure was used. The higher that is, the less dissolves.", "Relaxing moves the nearest atoms: 12 Rh by 0.04 Å outwards on average. By the cell's stress and the host's bulk modulus, each atom of Te would swell the crystal by 6.1 Å³, or 44% of a mean atom's volume. For the fixed cell's strain, 0.03 eV has been taken off its energy there. No moment was put on the solute.", "Its binding energy with a vacancy of Rh at 2.69 Å is 0.47 eV, so they attract. There the Te moves 0.14 Å towards the empty site. That is counted from the solute and the vacancy in cells of their own, with every cell corrected for its strain."]}, "run_times": {"this_property": ["Choice of a supercell: 4 s on 16 vCPUs (AMD EPYC).", "r²SCAN single point, 3 runs (1 atom, 12,096 k-points): 37 to 44 s each on 4 vCPUs (AMD EPYC), summing to 2.0 min.", "r²SCAN single point, 6 runs: from 57 s (48 atoms, 3×3×3 k-mesh, spin-polarised) to 6.8 min (47 atoms, 252 k-points) on 16 vCPUs (AMD EPYC), summing to 16 min.", "r²SCAN relaxation in a fixed cell, 6 runs (3×3×3 k-mesh): from 27 s to 85 s (both of those: 48 atoms, 4 steps) on 16 vCPUs (AMD EPYC), summing to 5.1 min.", "Together these used 5.9 vCPU-hours.", "Its runs, timed or not, include those on the perfect crystal, but not any shared ones behind its elements' energies and its competing phases."]}}